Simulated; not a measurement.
{"material": "amorphous Hf₀.₈Si₀.₂O₁.₂₂N₀.₅₂ on GaN", "family": "amorphous insulators on GaN and silicon carbide", "design": {"channel": "GaN", "host": "Hf", "guest": "Si", "share": 0.2, "nitrogen": 0.3}, "what": "one periodic stack of amorphous Hf₀.₈Si₀.₂O₁.₂₂N₀.₅₂ and GaN(0001), with two interfaces", "formula": "Ga120Hf33H18N144O55Si8", "method": "Quenched from the melt with the learned potential PET-MAD, and partly relaxed in r²SCAN with the channel's inner planes held. The barriers use this stack's line-up, HSE06 edges for the channel, and dielectric-dependent PBE0 edges for the vibrating glass. The channel is two mirrored halves, whose backs are capped with hydrogen and face each other across a gap.", "check_against_measurements": {"summary": "Barriers for holes were compared with 18 photoemission values from three groups, mostly of simple oxides on GaN. A change of insulator within one group's values was 0.63 eV off, against 1.03 eV for predicting no change, but among the metal oxides alone it was hardly better than predicting no change. Barriers for electrons failed the same check (1.6 eV off, no better than no change), and oxynitrides, the interface's own dipole and the other properties are unchecked.", "properties": {"barrier for holes": {"bar": "missed, with an error in a change of 0.63 eV, where 0.5 was allowed and predicting no change gives 1.03", "least_change_taken_as_resolved": "0.65 eV"}}, "failed": {"barrier for electrons": "an error in a change of 1.63 eV, against a bar of 0.50 and 1.60 for predicting no change"}}, "known_limit": "Against 12 measured cases on GaN and SiC, ten of this method's conduction edges were within about 0.8 eV, as often high as low. MgO's was about 3 eV too low, and that of an oxide of Al and Ti 1.5 eV too high. So a change in the barrier for electrons between insulators was no better than predicting none.", "caveats": ["By our own rule, a cell is partly crystallised if its cations' strongest Bragg peak is over half a perfect crystal's. Glassy ones have 0.15 to 0.4 of it, and some lie between.", "The hybrid's gaps of these glasses can miss those of real films by about 2 eV either way. Silica's is 9.9 eV against a measured 8.9 (Afanas'ev and Stesmans, 2000), and MgO's barriers on GaN are 2.3 eV for holes and 0.1 for electrons, against a measured 1.2 and 2.8 (Supardan and colleagues, 2019)."], "against_photoemission": "This very pair wasn't compared. In the check's HfO₂ on GaN, the barrier for holes is 0.31 eV above the median of 2 series of measurements (whose values span 1.3 eV). Nitrogen moves the valence edge, and this design may miss by another amount.", "quench_ps": 13.8, "partly_crystallised": false, "strongest_bragg_peak_of_the_cations": 0.347, "barriers_ev": {"electrons": 1.471, "holes": 0.114}, "r2scan_gap_at_one_k_point_ev": 1.849, "largest_force_left_ev_angstrom": 0.084, "structure_from_learned_potential": {"lattice_angstrom": [[9.567, 5.524, 0.0], [-9.567, 5.524, 0.0], [0.0, 0.0, 45.017]], "sites_fractional": [["Ga", 0.9974, 0.5013, 0.6231], ["Ga", 0.1713, 0.8389, 0.6227], ["Ga", 0.0024, 0.0036, 0.6252], ["Ga", 0.169, 0.3311, 0.6219], ["Ga", 0.3341, 0.6681, 0.6213], ["Ga", 0.3351, 0.1681, 0.6245], ["Ga", 0.5022, 0.5014, 0.6223], ["Ga", 0.6696, 0.836, 0.6238], ["Ga", 0.4962, 0.9975, 0.6222], ["Ga", 0.6625, 0.3342, 0.6232], ["Ga", 0.8377, 0.6727, 0.6245], ["Ga", 0.8369, 0.1667, 0.6226], ["N", 0.1659, 0.6681, 0.6084], ["N", 0.3348, 0.0037, 0.6077], ["N", 0.1676, 0.165, 0.6087], ["N", 0.3347, 0.5002, 0.6084], ["N", 0.5035, 0.8341, 0.6084], ["N", 0.4983, 0.3345, 0.6087], ["N", 0.6696, 0.6693, 0.6098], ["N", 0.8354, 0.0002, 0.6093], ["N", 0.6686, 0.1679, 0.6097], ["N", 0.8301, 0.5023, 0.61], ["N", 0.0019, 0.8366, 0.6096], ["N", 0.0023, 0.3354, 0.6098], ["Ga", 0.1665, 0.6672, 0.5653], ["Ga", 0.3333, 0.0007, 0.5651], ["Ga", 0.1669, 0.1656, 0.5657], ["Ga", 0.3336, 0.4998, 0.5652], ["Ga", 0.501, 0.8337, 0.5652], ["Ga", 0.4992, 0.3328, 0.5655], ["Ga", 0.6675, 0.6673, 0.5659], ["Ga", 0.8339, 0.9997, 0.5657], ["Ga", 0.6668, 0.1668, 0.5659], ["Ga", 0.8327, 0.5006, 0.566], ["Ga", 0.0003, 0.834, 0.566], ["Ga", 0.0004, 0.3338, 0.5656], ["N", 0.0, 0.5, 0.5514], ["N", 0.1667, 0.8333, 0.5514], ["N", 0.0, 0.0, 0.5514], ["N", 0.1667, 0.3333, 0.5514], ["N", 0.3333, 0.6667, 0.5514], ["N", 0.3333, 0.1667, 0.5514], ["N", 0.5, 0.5, 0.5514], ["N", 0.6667, 0.8333, 0.5514], ["N", 0.5, 0.0, 0.5514], ["N", 0.6667, 0.3333, 0.5514], ["N", 0.8333, 0.6667, 0.5514], ["N", 0.8333, 0.1667, 0.5514], ["Ga", 0.0, 0.5, 0.5079], ["Ga", 0.1667, 0.8333, 0.5079], ["Ga", 0.0, 0.0, 0.5079], ["Ga", 0.1667, 0.3333, 0.5079], ["Ga", 0.3333, 0.6667, 0.5079], ["Ga", 0.3333, 0.1667, 0.5079], ["Ga", 0.5, 0.5, 0.5079], ["Ga", 0.6667, 0.8333, 0.5079], ["Ga", 0.5, 0.0, 0.5079], ["Ga", 0.6667, 0.3333, 0.5079], ["Ga", 0.8333, 0.6667, 0.5079], ["Ga", 0.8333, 0.1667, 0.5079], ["N", 0.1667, 0.6667, 0.4937], ["N", 0.3333, 1.0, 0.4937], ["N", 0.1667, 0.1667, 0.4937], ["N", 0.3333, 0.5, 0.4937], ["N", 0.5, 0.8333, 0.4937], ["N", 0.5, 0.3333, 0.4937], ["N", 0.6667, 0.6667, 0.4937], ["N", 0.8333, 1.0, 0.4937], ["N", 0.6667, 0.1667, 0.4937], ["N", 0.8333, 0.5, 0.4937], ["N", 0.0, 0.8333, 0.4937], ["N", 1.0, 0.3333, 0.4937], ["Ga", 0.1667, 0.6667, 0.4502], ["Ga", 0.3333, 1.0, 0.4502], ["Ga", 0.1667, 0.1667, 0.4502], ["Ga", 0.3333, 0.5, 0.4502], ["Ga", 0.5, 0.8333, 0.4502], ["Ga", 0.5, 0.3333, 0.4502], ["Ga", 0.6667, 0.6667, 0.4502], ["Ga", 0.8333, 1.0, 0.4502], ["Ga", 0.6667, 0.1667, 0.4502], ["Ga", 0.8333, 0.5, 0.4502], ["Ga", 0.0, 0.8333, 0.4502], ["Ga", 1.0, 0.3333, 0.4502], ["N", 0.0, 0.5, 0.436], ["N", 0.1667, 0.8333, 0.436], ["N", 0.0, 0.0, 0.436], ["N", 0.1667, 0.3333, 0.436], ["N", 0.3333, 0.6667, 0.436], ["N", 0.3333, 0.1667, 0.436], ["N", 0.5, 0.5, 0.436], ["N", 0.6667, 0.8333, 0.436], ["N", 0.5, 0.0, 0.436], ["N", 0.6667, 0.3333, 0.436], ["N", 0.8333, 0.6667, 0.436], ["N", 0.8333, 0.1667, 0.436], ["Ga", 0.0, 0.5, 0.3925], ["Ga", 0.1667, 0.8333, 0.3925], ["Ga", 0.0, 0.0, 0.3925], ["Ga", 0.1667, 0.3333, 0.3925], ["Ga", 0.3333, 0.6667, 0.3925], ["Ga", 0.3333, 0.1667, 0.3925], ["Ga", 0.5, 0.5, 0.3925], ["Ga", 0.6667, 0.8333, 0.3925], ["Ga", 0.5, 0.0, 0.3925], ["Ga", 0.6667, 0.3333, 0.3925], ["Ga", 0.8333, 0.6667, 0.3925], ["Ga", 0.8333, 0.1667, 0.3925], ["N", 0.1667, 0.6667, 0.3783], ["N", 0.3333, 1.0, 0.3783], ["N", 0.1667, 0.1667, 0.3783], ["N", 0.3333, 0.5, 0.3783], ["N", 0.5, 0.8333, 0.3783], ["N", 0.5, 0.3333, 0.3783], ["N", 0.6667, 0.6667, 0.3783], ["N", 0.8333, 1.0, 0.3783], ["N", 0.6667, 0.1667, 0.3783], ["N", 0.8333, 0.5, 0.3783], ["N", 0.0, 0.8333, 0.3783], ["N", 1.0, 0.3333, 0.3783], ["H", 0.3333, 1.0, 0.3556], ["H", 0.1667, 0.1667, 0.3556], ["H", 0.3333, 0.5, 0.3556], ["H", 0.5, 0.8333, 0.3556], ["H", 0.6667, 0.6667, 0.3556], ["H", 0.6667, 0.1667, 0.3556], ["H", 0.8333, 0.5, 0.3556], ["H", 0.0, 0.8333, 0.3556], ["H", 1.0, 0.3333, 0.3556], ["Ga", 0.9981, 0.4992, 0.0069], ["Ga", 0.1621, 0.8351, 0.9993], ["Ga", 0.9985, 0.0042, 0.9958], ["Ga", 0.1716, 0.3368, 0.9976], ["Ga", 0.3346, 0.6664, 0.0025], ["Ga", 0.3284, 0.1663, 0.0018], ["Ga", 0.4965, 0.4974, 0.0014], ["Ga", 0.6625, 0.8281, 0.9994], ["Ga", 0.4995, 0.9981, 0.002], ["Ga", 0.6563, 0.3305, 0.9965], ["Ga", 0.8323, 0.6686, 1.0], ["Ga", 0.8298, 0.1697, 0.001], ["N", 0.1659, 0.6682, 0.0138], ["N", 0.3314, 0.9981, 0.0138], ["N", 0.16, 0.167, 0.014], ["N", 0.3315, 0.4983, 0.0153], ["N", 0.5001, 0.8321, 0.0154], ["N", 0.4987, 0.3335, 0.0154], ["N", 0.6635, 0.6645, 0.015], ["N", 0.8285, 0.9995, 0.0121], ["N", 0.6647, 0.1706, 0.0142], ["N", 0.8283, 0.4965, 0.0128], ["N", 0.9971, 0.8377, 0.0141], ["N", 0.0017, 0.3332, 0.0142], ["Ga", 0.168, 0.6687, 0.0584], ["Ga", 0.333, 0.9999, 0.0577], ["Ga", 0.1648, 0.1663, 0.0572], ["Ga", 0.333, 0.4986, 0.0582], ["Ga", 0.5012, 0.8334, 0.0583], ["Ga", 0.5004, 0.3335, 0.058], ["Ga", 0.666, 0.6665, 0.0579], ["Ga", 0.8333, 0.9992, 0.0567], ["Ga", 0.6667, 0.1681, 0.0576], ["Ga", 0.8302, 0.4991, 0.0578], ["Ga", 0.9996, 0.8349, 0.0571], ["Ga", 0.0011, 0.3318, 0.0583], ["N", 0.0, 0.5, 0.0719], ["N", 0.1667, 0.8333, 0.0719], ["N", 0.0, 0.0, 0.0719], ["N", 0.1667, 0.3333, 0.0719], ["N", 0.3333, 0.6667, 0.0719], ["N", 0.3333, 0.1667, 0.0719], ["N", 0.5, 0.5, 0.0719], ["N", 0.6667, 0.8333, 0.0719], ["N", 0.5, 0.0, 0.0719], ["N", 0.6667, 0.3333, 0.0719], ["N", 0.8333, 0.6667, 0.0719], ["N", 0.8333, 0.1667, 0.0719], ["Ga", 0.0, 0.5, 0.1154], ["Ga", 0.1667, 0.8333, 0.1154], ["Ga", 0.0, 0.0, 0.1154], ["Ga", 0.1667, 0.3333, 0.1154], ["Ga", 0.3333, 0.6667, 0.1154], ["Ga", 0.3333, 0.1667, 0.1154], ["Ga", 0.5, 0.5, 0.1154], ["Ga", 0.6667, 0.8333, 0.1154], ["Ga", 0.5, 0.0, 0.1154], ["Ga", 0.6667, 0.3333, 0.1154], ["Ga", 0.8333, 0.6667, 0.1154], ["Ga", 0.8333, 0.1667, 0.1154], ["N", 0.1667, 0.6667, 0.1296], ["N", 0.3333, 1.0, 0.1296], ["N", 0.1667, 0.1667, 0.1296], ["N", 0.3333, 0.5, 0.1296], ["N", 0.5, 0.8333, 0.1296], ["N", 0.5, 0.3333, 0.1296], ["N", 0.6667, 0.6667, 0.1296], ["N", 0.8333, 1.0, 0.1296], ["N", 0.6667, 0.1667, 0.1296], ["N", 0.8333, 0.5, 0.1296], ["N", 0.0, 0.8333, 0.1296], ["N", 1.0, 0.3333, 0.1296], ["Ga", 0.1667, 0.6667, 0.1731], ["Ga", 0.3333, 1.0, 0.1731], ["Ga", 0.1667, 0.1667, 0.1731], ["Ga", 0.3333, 0.5, 0.1731], ["Ga", 0.5, 0.8333, 0.1731], ["Ga", 0.5, 0.3333, 0.1731], ["Ga", 0.6667, 0.6667, 0.1731], ["Ga", 0.8333, 1.0, 0.1731], ["Ga", 0.6667, 0.1667, 0.1731], ["Ga", 0.8333, 0.5, 0.1731], ["Ga", 0.0, 0.8333, 0.1731], ["Ga", 1.0, 0.3333, 0.1731], ["N", 0.0, 0.5, 0.1873], ["N", 0.1667, 0.8333, 0.1873], ["N", 0.0, 0.0, 0.1873], ["N", 0.1667, 0.3333, 0.1873], ["N", 0.3333, 0.6667, 0.1873], ["N", 0.3333, 0.1667, 0.1873], ["N", 0.5, 0.5, 0.1873], ["N", 0.6667, 0.8333, 0.1873], ["N", 0.5, 0.0, 0.1873], ["N", 0.6667, 0.3333, 0.1873], ["N", 0.8333, 0.6667, 0.1873], ["N", 0.8333, 0.1667, 0.1873], ["Ga", 0.0, 0.5, 0.2308], ["Ga", 0.1667, 0.8333, 0.2308], ["Ga", 0.0, 0.0, 0.2308], ["Ga", 0.1667, 0.3333, 0.2308], ["Ga", 0.3333, 0.6667, 0.2308], ["Ga", 0.3333, 0.1667, 0.2308], ["Ga", 0.5, 0.5, 0.2308], ["Ga", 0.6667, 0.8333, 0.2308], ["Ga", 0.5, 0.0, 0.2308], ["Ga", 0.6667, 0.3333, 0.2308], ["Ga", 0.8333, 0.6667, 0.2308], ["Ga", 0.8333, 0.1667, 0.2308], ["N", 0.1667, 0.6667, 0.245], ["N", 0.3333, 1.0, 0.245], ["N", 0.1667, 0.1667, 0.245], ["N", 0.3333, 0.5, 0.245], ["N", 0.5, 0.8333, 0.245], ["N", 0.5, 0.3333, 0.245], ["N", 0.6667, 0.6667, 0.245], ["N", 0.8333, 1.0, 0.245], ["N", 0.6667, 0.1667, 0.245], ["N", 0.8333, 0.5, 0.245], ["N", 0.0, 0.8333, 0.245], ["N", 1.0, 0.3333, 0.245], ["H", 0.3333, 1.0, 0.2676], ["H", 0.1667, 0.1667, 0.2676], ["H", 0.3333, 0.5, 0.2676], ["H", 0.5, 0.8333, 0.2676], ["H", 0.6667, 0.6667, 0.2676], ["H", 0.6667, 0.1667, 0.2676], ["H", 0.8333, 0.5, 0.2676], ["H", 0.0, 0.8333, 0.2676], ["H", 1.0, 0.3333, 0.2676], ["N", 0.1863, 0.8546, 0.6653], ["Si", 0.082, 0.3824, 0.7331], ["O", 0.5096, 0.3312, 0.8604], ["N", 0.0212, 0.3365, 0.8106], ["O", 0.1331, 0.5965, 0.8741], ["O", 0.5934, 0.8165, 0.7735], ["Hf", 0.0246, 0.8532, 0.6903], ["N", 0.2176, 0.2102, 0.8615], ["N", 0.6873, 0.3784, 0.8135], ["N", 0.9926, 0.016, 0.9529], ["Hf", 0.1989, 0.2681, 0.8209], ["N", 0.8736, 0.9324, 0.8741], ["Hf", 0.5351, 0.196, 0.7885], ["O", 0.389, 0.8927, 0.915], ["N", 0.8588, 0.0541, 0.766], ["Hf", 0.6588, 0.0108, 0.7565], ["Hf", 0.4974, 0.8317, 0.6888], ["O", 0.6701, 0.8346, 0.6664], ["Hf", 0.0077, 0.3745, 0.8629], ["Hf", 0.2108, 0.5371, 0.7977], ["Hf", 0.9876, 0.834, 0.938], ["O", 0.3933, 0.8704, 0.8598], ["O", 0.0935, 0.8661, 0.7727], ["N", 0.3334, 0.6638, 0.6632], ["O", 0.8432, 0.2125, 0.9593], ["O", 0.9938, 0.5206, 0.6635], ["N", 0.3366, 0.1564, 0.6669], ["N", 0.7233, 0.186, 0.7836], ["O", 0.8611, 0.5556, 0.7683], ["Hf", 0.562, 0.4802, 0.8211], ["O", 0.2141, 0.4502, 0.8478], ["O", 0.9969, 0.7824, 0.8949], ["O", 0.6368, 0.3125, 0.664], ["N", 0.9612, 0.2274, 0.895], ["O", 0.2256, 0.9884, 0.7118], ["O", 0.1966, 0.1888, 0.7717], ["Hf", 0.0017, 0.198, 0.9374], ["Hf", 0.8638, 0.1193, 0.8088], ["Hf", 0.9898, 0.6474, 0.8643], ["O", 0.3305, 0.8092, 0.7144], ["O", 0.4141, 0.3021, 0.9111], ["O", 0.7403, 0.7712, 0.7318], ["Hf", 0.8717, 0.047, 0.6982], ["O", 0.5397, 0.9861, 0.9625], ["Si", 0.4033, 0.983, 0.8856], ["N", 0.4916, 0.4908, 0.9561], ["O", 0.1974, 0.6779, 0.7716], ["O", 0.0056, 0.9895, 0.7223], ["Hf", 0.0726, 0.9913, 0.8587], ["Hf", 0.6667, 0.1631, 0.684], ["O", 0.7404, 0.3003, 0.7165], ["Hf", 0.7698, 0.0367, 0.8779], ["Si", 0.4636, 0.3162, 0.9455], ["Hf", 0.8513, 0.5028, 0.7252], ["O", 0.2056, 0.426, 0.7575], ["O", 0.5744, 0.1266, 0.8912], ["Hf", 0.3559, 0.6419, 0.8671], ["Hf", 0.5048, 0.8116, 0.9276], ["O", 0.4785, 0.1149, 0.7076], ["N", 0.608, 0.2997, 0.9542], ["Hf", 0.2618, 0.8561, 0.7521], ["Si", 0.3441, 0.013, 0.6824], ["O", 0.1313, 0.8238, 0.9596], ["Hf", 0.1617, 0.6623, 0.6835], ["Hf", 0.4899, 0.9114, 0.8187], ["Si", 0.3332, 0.5145, 0.9435], ["Si", 0.6591, 0.6414, 0.9457], ["Hf", 0.6532, 0.1493, 0.9375], ["N", 0.3726, 0.5949, 0.9101], ["O", 0.0609, 0.8228, 0.8362], ["O", 0.4893, 0.6575, 0.7098], ["O", 0.5907, 0.5719, 0.7778], ["N", 0.3448, 0.344, 0.7151], ["O", 0.5188, 0.1047, 0.8305], ["O", 0.51, 0.5093, 0.6646], ["N", 0.182, 0.3691, 0.9548], ["O", 0.6761, 0.6444, 0.91], ["O", 0.1981, 0.3211, 0.6629], ["Hf", 0.8684, 0.3937, 0.7914], ["O", 0.8302, 0.8003, 0.7853], ["O", 0.0237, 0.2332, 0.7154], ["O", 0.517, 0.5974, 0.8495], ["O", 0.502, 0.2866, 0.7515], ["O", 0.3289, 0.1982, 0.9626], ["O", 0.9903, 0.5687, 0.8196], ["O", 0.3466, 0.4612, 0.8006], ["O", 0.8321, 0.155, 0.6647], ["O", 0.4102, 0.2853, 0.8052], ["O", 0.6839, 0.9593, 0.831], ["O", 0.8463, 0.7107, 0.667], ["Si", 0.359, 0.2219, 0.8791], ["O", 0.3587, 0.7021, 0.8206], ["Hf", 0.1893, 0.1701, 0.6921], ["Hf", 0.9471, 0.7155, 0.7994], ["N", 0.0038, 0.0145, 0.6677], ["O", 0.1644, 0.5002, 0.7075], ["O", 0.0272, 0.6889, 0.714], ["O", 0.3599, 0.6586, 0.962], ["N", 0.6824, 0.5106, 0.7135], ["Hf", 0.5193, 0.3166, 0.7033], ["Hf", 0.3716, 0.3652, 0.7617], ["Hf", 0.663, 0.2814, 0.8538], ["O", 0.7777, 0.6384, 0.8397], ["O", 0.9655, 0.4091, 0.749], ["O", 0.5787, 0.8148, 0.883], ["N", 0.2949, 0.0455, 0.8804], ["N", 0.0214, 0.0648, 0.8178], ["N", 0.8147, 0.6722, 0.9588], ["Hf", 0.0149, 0.0087, 0.7692], ["O", 0.8079, 0.2081, 0.8481], ["N", 0.4443, 0.9743, 0.7757], ["Si", 0.6818, 0.7365, 0.7662], ["O", 0.7006, 0.0042, 0.9198], ["Hf", 0.7044, 0.7282, 0.8709], ["Hf", 0.6688, 0.6614, 0.6928], ["Hf", 0.3351, 0.4968, 0.6864], ["N", 0.6706, 0.0028, 0.7118], ["N", 0.4795, 0.9872, 0.6642], ["O", 0.6359, 0.7733, 0.9575], ["O", 0.8532, 0.4392, 0.8725]]}, "structure_after_r2scan": {"lattice_angstrom": [[9.567, 5.524, 0.0], [-9.567, 5.524, 0.0], [0.0, 0.0, 45.017]], "sites_fractional": [["Ga", 0.9988, 0.5009, 0.6231], ["Ga", 0.1724, 0.839, 0.6229], ["Ga", 0.0021, 0.0027, 0.6262], ["Ga", 0.171, 0.3308, 0.6223], ["Ga", 0.3357, 0.6677, 0.6214], ["Ga", 0.3367, 0.1676, 0.6249], ["Ga", 0.5039, 0.5009, 0.6218], ["Ga", 0.6699, 0.8347, 0.623], ["Ga", 0.4983, 0.997, 0.6223], ["Ga", 0.6641, 0.333, 0.6235], ["Ga", 0.8401, 0.6727, 0.6241], ["Ga", 0.8389, 0.1658, 0.6237], ["N", 0.1671, 0.668, 0.6085], ["N", 0.3368, 0.0038, 0.6079], ["N", 0.1686, 0.1641, 0.6091], ["N", 0.336, 0.4994, 0.6084], ["N", 0.5042, 0.8336, 0.608], ["N", 0.5, 0.3335, 0.6088], ["N", 0.6716, 0.6686, 0.6093], ["N", 0.8365, 0.0003, 0.6094], ["N", 0.6712, 0.1676, 0.6099], ["N", 0.8314, 0.5014, 0.6098], ["N", 0.0036, 0.8373, 0.6095], ["N", 0.0037, 0.3345, 0.6101], ["Ga", 0.1666, 0.6673, 0.5655], ["Ga", 0.3336, 0.0008, 0.5654], ["Ga", 0.1668, 0.1653, 0.5661], ["Ga", 0.3336, 0.4997, 0.5653], ["Ga", 0.5009, 0.8337, 0.5652], ["Ga", 0.4993, 0.3325, 0.5656], ["Ga", 0.6678, 0.6672, 0.5657], ["Ga", 0.8344, 0.0001, 0.566], ["Ga", 0.6674, 0.1667, 0.5661], ["Ga", 0.8327, 0.5005, 0.5661], ["Ga", 0.0006, 0.8345, 0.5662], ["Ga", 0.0005, 0.3335, 0.566], ["N", 0.0, 0.5, 0.5514], ["N", 0.1667, 0.8333, 0.5514], ["N", 0.0, 0.0, 0.5514], ["N", 0.1667, 0.3333, 0.5514], ["N", 0.3333, 0.6667, 0.5514], ["N", 0.3333, 0.1667, 0.5514], ["N", 0.5, 0.5, 0.5514], ["N", 0.6667, 0.8333, 0.5514], ["N", 0.5, 0.0, 0.5514], ["N", 0.6667, 0.3333, 0.5514], ["N", 0.8333, 0.6667, 0.5514], ["N", 0.8333, 0.1667, 0.5514], ["Ga", 0.0, 0.5, 0.5079], ["Ga", 0.1667, 0.8333, 0.5079], ["Ga", 0.0, 0.0, 0.5079], ["Ga", 0.1667, 0.3333, 0.5079], ["Ga", 0.3333, 0.6667, 0.5079], ["Ga", 0.3333, 0.1667, 0.5079], ["Ga", 0.5, 0.5, 0.5079], ["Ga", 0.6667, 0.8333, 0.5079], ["Ga", 0.5, 0.0, 0.5079], ["Ga", 0.6667, 0.3333, 0.5079], ["Ga", 0.8333, 0.6667, 0.5079], ["Ga", 0.8333, 0.1667, 0.5079], ["N", 0.1667, 0.6667, 0.4937], ["N", 0.3333, 1.0, 0.4937], ["N", 0.1667, 0.1667, 0.4937], ["N", 0.3333, 0.5, 0.4937], ["N", 0.5, 0.8333, 0.4937], ["N", 0.5, 0.3333, 0.4937], ["N", 0.6667, 0.6667, 0.4937], ["N", 0.8333, 1.0, 0.4937], ["N", 0.6667, 0.1667, 0.4937], ["N", 0.8333, 0.5, 0.4937], ["N", 0.0, 0.8333, 0.4937], ["N", 1.0, 0.3333, 0.4937], ["Ga", 0.1667, 0.6667, 0.4502], ["Ga", 0.3333, 1.0, 0.4502], ["Ga", 0.1667, 0.1667, 0.4502], ["Ga", 0.3333, 0.5, 0.4502], ["Ga", 0.5, 0.8333, 0.4502], ["Ga", 0.5, 0.3333, 0.4502], ["Ga", 0.6667, 0.6667, 0.4502], ["Ga", 0.8333, 1.0, 0.4502], ["Ga", 0.6667, 0.1667, 0.4502], ["Ga", 0.8333, 0.5, 0.4502], ["Ga", 0.0, 0.8333, 0.4502], ["Ga", 1.0, 0.3333, 0.4502], ["N", 0.0, 0.5, 0.436], ["N", 0.1667, 0.8333, 0.436], ["N", 0.0, 0.0, 0.436], ["N", 0.1667, 0.3333, 0.436], ["N", 0.3333, 0.6667, 0.436], ["N", 0.3333, 0.1667, 0.436], ["N", 0.5, 0.5, 0.436], ["N", 0.6667, 0.8333, 0.436], ["N", 0.5, 0.0, 0.436], ["N", 0.6667, 0.3333, 0.436], ["N", 0.8333, 0.6667, 0.436], ["N", 0.8333, 0.1667, 0.436], ["Ga", 0.0, 0.5, 0.3925], ["Ga", 0.1667, 0.8333, 0.3925], ["Ga", 0.0, 0.0, 0.3925], ["Ga", 0.1667, 0.3333, 0.3925], ["Ga", 0.3333, 0.6667, 0.3925], ["Ga", 0.3333, 0.1667, 0.3925], ["Ga", 0.5, 0.5, 0.3925], ["Ga", 0.6667, 0.8333, 0.3925], ["Ga", 0.5, 0.0, 0.3925], ["Ga", 0.6667, 0.3333, 0.3925], ["Ga", 0.8333, 0.6667, 0.3925], ["Ga", 0.8333, 0.1667, 0.3925], ["N", 0.1667, 0.6667, 0.3783], ["N", 0.3333, 1.0, 0.3783], ["N", 0.1667, 0.1667, 0.3783], ["N", 0.3333, 0.5, 0.3783], ["N", 0.5, 0.8333, 0.3783], ["N", 0.5, 0.3333, 0.3783], ["N", 0.6667, 0.6667, 0.3783], ["N", 0.8333, 1.0, 0.3783], ["N", 0.6667, 0.1667, 0.3783], ["N", 0.8333, 0.5, 0.3783], ["N", 0.0, 0.8333, 0.3783], ["N", 1.0, 0.3333, 0.3783], ["H", 0.3333, 1.0, 0.3556], ["H", 0.1667, 0.1667, 0.3556], ["H", 0.3333, 0.5, 0.3556], ["H", 0.5, 0.8333, 0.3556], ["H", 0.6667, 0.6667, 0.3556], ["H", 0.6667, 0.1667, 0.3556], ["H", 0.8333, 0.5, 0.3556], ["H", 0.0, 0.8333, 0.3556], ["H", 1.0, 0.3333, 0.3556], ["Ga", 0.9976, 0.4979, 0.0061], ["Ga", 0.1621, 0.835, 0.9988], ["Ga", 0.9984, 0.0044, 0.9952], ["Ga", 0.1717, 0.3367, 0.9971], ["Ga", 0.3346, 0.6655, 0.0024], ["Ga", 0.3288, 0.1664, 0.0013], ["Ga", 0.497, 0.4972, 0.0011], ["Ga", 0.6625, 0.8292, 0.9996], ["Ga", 0.5008, 0.996, 0.0026], ["Ga", 0.6554, 0.3282, 0.9963], ["Ga", 0.8335, 0.6689, 0.9999], ["Ga", 0.828, 0.1694, 0.0002], ["N", 0.1655, 0.6677, 0.0136], ["N", 0.3322, 0.998, 0.0134], ["N", 0.1607, 0.167, 0.0138], ["N", 0.3317, 0.4975, 0.0152], ["N", 0.4992, 0.8292, 0.0161], ["N", 0.4986, 0.3333, 0.0153], ["N", 0.664, 0.6647, 0.0149], ["N", 0.8286, 0.0002, 0.0122], ["N", 0.6645, 0.1703, 0.0146], ["N", 0.8282, 0.4956, 0.0128], ["N", 0.9982, 0.8379, 0.0141], ["N", 0.0016, 0.3324, 0.014], ["Ga", 0.1678, 0.6686, 0.0581], ["Ga", 0.3329, 0.9999, 0.0573], ["Ga", 0.1647, 0.1663, 0.0568], ["Ga", 0.3329, 0.4984, 0.0579], ["Ga", 0.501, 0.8329, 0.0586], ["Ga", 0.5004, 0.3335, 0.0578], ["Ga", 0.666, 0.6665, 0.0577], ["Ga", 0.8334, 0.9995, 0.0564], ["Ga", 0.6669, 0.1683, 0.0576], ["Ga", 0.8302, 0.499, 0.0574], ["Ga", 0.9997, 0.8351, 0.0569], ["Ga", 0.001, 0.3317, 0.0579], ["N", 0.0, 0.5, 0.0719], ["N", 0.1667, 0.8333, 0.0719], ["N", 0.0, 0.0, 0.0719], ["N", 0.1667, 0.3333, 0.0719], ["N", 0.3333, 0.6667, 0.0719], ["N", 0.3333, 0.1667, 0.0719], ["N", 0.5, 0.5, 0.0719], ["N", 0.6667, 0.8333, 0.0719], ["N", 0.5, 0.0, 0.0719], ["N", 0.6667, 0.3333, 0.0719], ["N", 0.8333, 0.6667, 0.0719], ["N", 0.8333, 0.1667, 0.0719], ["Ga", 0.0, 0.5, 0.1154], ["Ga", 0.1667, 0.8333, 0.1154], ["Ga", 0.0, 0.0, 0.1154], ["Ga", 0.1667, 0.3333, 0.1154], ["Ga", 0.3333, 0.6667, 0.1154], ["Ga", 0.3333, 0.1667, 0.1154], ["Ga", 0.5, 0.5, 0.1154], ["Ga", 0.6667, 0.8333, 0.1154], ["Ga", 0.5, 0.0, 0.1154], ["Ga", 0.6667, 0.3333, 0.1154], ["Ga", 0.8333, 0.6667, 0.1154], ["Ga", 0.8333, 0.1667, 0.1154], ["N", 0.1667, 0.6667, 0.1296], ["N", 0.3333, 1.0, 0.1296], ["N", 0.1667, 0.1667, 0.1296], ["N", 0.3333, 0.5, 0.1296], ["N", 0.5, 0.8333, 0.1296], ["N", 0.5, 0.3333, 0.1296], ["N", 0.6667, 0.6667, 0.1296], ["N", 0.8333, 1.0, 0.1296], ["N", 0.6667, 0.1667, 0.1296], ["N", 0.8333, 0.5, 0.1296], ["N", 0.0, 0.8333, 0.1296], ["N", 1.0, 0.3333, 0.1296], ["Ga", 0.1667, 0.6667, 0.1731], ["Ga", 0.3333, 1.0, 0.1731], ["Ga", 0.1667, 0.1667, 0.1731], ["Ga", 0.3333, 0.5, 0.1731], ["Ga", 0.5, 0.8333, 0.1731], ["Ga", 0.5, 0.3333, 0.1731], ["Ga", 0.6667, 0.6667, 0.1731], ["Ga", 0.8333, 1.0, 0.1731], ["Ga", 0.6667, 0.1667, 0.1731], ["Ga", 0.8333, 0.5, 0.1731], ["Ga", 0.0, 0.8333, 0.1731], ["Ga", 1.0, 0.3333, 0.1731], ["N", 0.0, 0.5, 0.1873], ["N", 0.1667, 0.8333, 0.1873], ["N", 0.0, 0.0, 0.1873], ["N", 0.1667, 0.3333, 0.1873], ["N", 0.3333, 0.6667, 0.1873], ["N", 0.3333, 0.1667, 0.1873], ["N", 0.5, 0.5, 0.1873], ["N", 0.6667, 0.8333, 0.1873], ["N", 0.5, 0.0, 0.1873], ["N", 0.6667, 0.3333, 0.1873], ["N", 0.8333, 0.6667, 0.1873], ["N", 0.8333, 0.1667, 0.1873], ["Ga", 0.0, 0.5, 0.2308], ["Ga", 0.1667, 0.8333, 0.2308], ["Ga", 0.0, 0.0, 0.2308], ["Ga", 0.1667, 0.3333, 0.2308], ["Ga", 0.3333, 0.6667, 0.2308], ["Ga", 0.3333, 0.1667, 0.2308], ["Ga", 0.5, 0.5, 0.2308], ["Ga", 0.6667, 0.8333, 0.2308], ["Ga", 0.5, 0.0, 0.2308], ["Ga", 0.6667, 0.3333, 0.2308], ["Ga", 0.8333, 0.6667, 0.2308], ["Ga", 0.8333, 0.1667, 0.2308], ["N", 0.1667, 0.6667, 0.245], ["N", 0.3333, 1.0, 0.245], ["N", 0.1667, 0.1667, 0.245], ["N", 0.3333, 0.5, 0.245], ["N", 0.5, 0.8333, 0.245], ["N", 0.5, 0.3333, 0.245], ["N", 0.6667, 0.6667, 0.245], ["N", 0.8333, 1.0, 0.245], ["N", 0.6667, 0.1667, 0.245], ["N", 0.8333, 0.5, 0.245], ["N", 0.0, 0.8333, 0.245], ["N", 1.0, 0.3333, 0.245], ["H", 0.3333, 1.0, 0.2676], ["H", 0.1667, 0.1667, 0.2676], ["H", 0.3333, 0.5, 0.2676], ["H", 0.5, 0.8333, 0.2676], ["H", 0.6667, 0.6667, 0.2676], ["H", 0.6667, 0.1667, 0.2676], ["H", 0.8333, 0.5, 0.2676], ["H", 0.0, 0.8333, 0.2676], ["H", 1.0, 0.3333, 0.2676], ["N", 0.189, 0.856, 0.6653], ["Si", 0.0914, 0.391, 0.7331], ["O", 0.5189, 0.3376, 0.8608], ["N", 0.0315, 0.3438, 0.8104], ["O", 0.1372, 0.6043, 0.8729], ["O", 0.6229, 0.8176, 0.7712], ["Hf", 0.0281, 0.855, 0.6917], ["N", 0.2259, 0.2141, 0.8605], ["N", 0.698, 0.384, 0.8132], ["N", 0.9917, 0.0158, 0.9524], ["Hf", 0.2108, 0.2823, 0.8205], ["N", 0.8788, 0.937, 0.8725], ["Hf", 0.5457, 0.2038, 0.7889], ["O", 0.4294, 0.9355, 0.9188], ["N", 0.8704, 0.0607, 0.7649], ["Hf", 0.6662, 0.0086, 0.7568], ["Hf", 0.5045, 0.8306, 0.6888], ["O", 0.666, 0.8279, 0.6648], ["Hf", 0.0166, 0.383, 0.8628], ["Hf", 0.2125, 0.5486, 0.7973], ["Hf", 0.9896, 0.8361, 0.9368], ["O", 0.4008, 0.8749, 0.8626], ["O", 0.143, 0.9145, 0.7706], ["N", 0.3373, 0.6645, 0.6631], ["O", 0.8405, 0.2167, 0.9594], ["O", 0.9968, 0.5219, 0.6633], ["N", 0.3414, 0.1562, 0.6673], ["N", 0.7329, 0.1906, 0.7837], ["O", 0.8708, 0.5592, 0.7674], ["Hf", 0.5818, 0.4952, 0.8213], ["O", 0.2234, 0.4567, 0.8484], ["O", 0.005, 0.7904, 0.8933], ["O", 0.6418, 0.3094, 0.6641], ["N", 0.9682, 0.2323, 0.8946], ["O", 0.2333, 0.9831, 0.7117], ["O", 0.2082, 0.2123, 0.7723], ["Hf", 0.9959, 0.1985, 0.9372], ["Hf", 0.8715, 0.1267, 0.8084], ["Hf", 0.9889, 0.6538, 0.862], ["O", 0.3362, 0.8015, 0.7147], ["O", 0.417, 0.3069, 0.911], ["O", 0.7673, 0.779, 0.7286], ["Hf", 0.8812, 0.0507, 0.7016], ["O", 0.5572, 0.9792, 0.9652], ["Si", 0.4175, 0.9959, 0.8862], ["N", 0.494, 0.4911, 0.9563], ["O", 0.1827, 0.7031, 0.7733], ["O", 0.0294, 0.0063, 0.7228], ["Hf", 0.0783, 0.9963, 0.8571], ["Hf", 0.6714, 0.1616, 0.6847], ["O", 0.7372, 0.2989, 0.7174], ["Hf", 0.7785, 0.0448, 0.8776], ["Si", 0.4644, 0.3164, 0.9452], ["Hf", 0.8538, 0.5025, 0.7246], ["O", 0.2189, 0.4497, 0.7569], ["O", 0.5894, 0.1365, 0.8896], ["Hf", 0.3597, 0.647, 0.8666], ["Hf", 0.5161, 0.8151, 0.9283], ["O", 0.4809, 0.1079, 0.7083], ["N", 0.6048, 0.2935, 0.9545], ["Hf", 0.2896, 0.8844, 0.7494], ["Si", 0.3488, 0.0118, 0.6817], ["O", 0.1317, 0.8265, 0.959], ["Hf", 0.1653, 0.6627, 0.6832], ["Hf", 0.4949, 0.9216, 0.8203], ["Si", 0.3323, 0.5166, 0.943], ["Si", 0.6619, 0.6406, 0.9462], ["Hf", 0.6413, 0.1366, 0.9368], ["N", 0.3774, 0.6029, 0.9102], ["O", 0.0633, 0.8265, 0.8329], ["O", 0.4994, 0.6586, 0.7095], ["O", 0.6151, 0.5805, 0.7775], ["N", 0.3506, 0.3469, 0.7152], ["O", 0.5223, 0.1122, 0.8307], ["O", 0.5136, 0.51, 0.6637], ["N", 0.18, 0.3712, 0.9545], ["O", 0.6787, 0.6481, 0.9108], ["O", 0.2042, 0.3225, 0.663], ["Hf", 0.8743, 0.3975, 0.7912], ["O", 0.8702, 0.8038, 0.7814], ["O", 0.0349, 0.2411, 0.7161], ["O", 0.5254, 0.61, 0.8488], ["O", 0.5034, 0.2872, 0.7517], ["O", 0.3282, 0.1992, 0.9622], ["O", 0.0127, 0.5754, 0.818], ["O", 0.3538, 0.4782, 0.8], ["O", 0.8365, 0.1537, 0.6658], ["O", 0.4258, 0.3046, 0.8049], ["O", 0.6873, 0.9652, 0.8304], ["O", 0.8542, 0.7127, 0.666], ["Si", 0.3666, 0.2279, 0.8786], ["O", 0.3587, 0.713, 0.8203], ["Hf", 0.1952, 0.1739, 0.6927], ["Hf", 0.0151, 0.7324, 0.7914], ["N", 0.0048, 0.0138, 0.6687], ["O", 0.1693, 0.5022, 0.7063], ["O", 0.0287, 0.6881, 0.7135], ["O", 0.3626, 0.6603, 0.9622], ["N", 0.6845, 0.51, 0.7129], ["Hf", 0.5237, 0.3142, 0.7046], ["Hf", 0.3856, 0.3832, 0.7621], ["Hf", 0.6743, 0.2921, 0.8543], ["O", 0.7758, 0.626, 0.8458], ["O", 0.9727, 0.414, 0.7485], ["O", 0.5869, 0.8234, 0.8844], ["N", 0.3058, 0.0524, 0.8807], ["N", 0.0309, 0.0763, 0.8173], ["N", 0.8188, 0.6726, 0.9587], ["Hf", 0.0328, 0.025, 0.7704], ["O", 0.8174, 0.2146, 0.8477], ["N", 0.4627, 0.9796, 0.7759], ["Si", 0.7155, 0.7426, 0.7643], ["O", 0.7182, 0.0137, 0.9206], ["Hf", 0.7086, 0.732, 0.8718], ["Hf", 0.6758, 0.6613, 0.6911], ["Hf", 0.3423, 0.4988, 0.6864], ["N", 0.6761, 0.0008, 0.712], ["N", 0.4837, 0.9866, 0.6642], ["O", 0.6399, 0.7737, 0.958], ["O", 0.8631, 0.4448, 0.8718]]}, "definitions": "The barrier for holes is the channel's valence edge less the insulator's, and that for electrons is the insulator's conduction edge less the channel's. By our own rule, the glass's valence edge passes over one filled level for every 20 anions, which in oxides usually puts it 0.2 to 0.7 eV under the highest, and with nitrogen can put it further. Its conduction edge passes over up to as many empty levels that are spread over fewer than ten atoms.", "run_times": ["r²SCAN and HSE06 on the channel's crystal (4 atoms): 11 s on 16 vCPUs (Intel Xeon).", "melt, quench and vibrations of the glass with PET-MAD, 6 runs (107 atoms): 1,680 to 2,233 s each on 4 vCPUs (AMD EPYC).", "r²SCAN relaxation of the glass in the DFT code, 6 runs (107 atoms): 261 to 727 s each on 16 vCPUs (AMD EPYC, Intel Xeon).", "levels of the glass in the DFT code, once with HSE06 and twice with dielectric-dependent PBE0, 6 runs (107 atoms): 474 to 997 s each on 16 vCPUs (AMD EPYC, Intel Xeon).", "melt and quench of the insulator on the channel with PET-MAD, 10 runs (288 atoms): 1,169 to 2,552 s each on 16 vCPUs (AMD EPYC).", "r²SCAN relaxation of the stack in the DFT code, 10 runs (378 atoms): 394 to 1,116 s each on 16 vCPUs (AMD EPYC, Intel Xeon)."]}